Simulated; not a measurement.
{"formula": "BaV8O21", "space_group": "P-1", "property": "refractive index and optical absorption", "method": {"name": "r²SCAN by independent particles, moved to HSE06's gap, without excitons, local fields, phonons or spin–orbit coupling", "program": "dft", "known_error": "In our tests on 54 crystals with direct gaps over 1.2 eV, it missed the refractive index measured below the gap by 3% on average, while Abbe numbers were about a quarter too high, and absorption near the edge was often only half the measured."}, "notes": ["But for a few atoms, the crystal's cell is nearly 2 copies of a smaller one. The smaller cell's bands and phonon branches are folded into this one's zone, so a gap may be direct, or a state or mode lie at Γ, only by that folding.", "The onsets share the error of HSE06's gap. In our tests on 25 oxides of early transition metals to which it gave 2 to 4 eV, HSE06 missed the measured gap, mostly an edge of absorption, by 0.4 eV on average, and was usually too wide.", "Coordinates of k are in the reciprocal axes of the conventional cell.", "The remaining notes are on the crystal's structure and ground state.", "The gap in r²SCAN is typically 20 to 30% too narrow, by our tests."], "values": {"refractive_index_at_long_wavelengths": 2.24, "electronic_permittivity": 5.03, "refractive_index_at_589_nm": 2.37, "refractive_index_at_589_nm_by_polarisation": {"at 20° from b": 2.29, "at 24° from c": 2.38, "at 21° from a": 2.45}, "birefringence_at_long_wavelengths": 0.107, "birefringence_at_589_nm": 0.16, "abbe_number": null, "onset_of_direct_absorption_at_1_per_μm_eV": 2.95, "onset_above_band_gap_eV": 0.54, "onset_of_direct_absorption_at_10_per_μm_eV": 3.7, "direct_absorption_at_589_nm_per_μm": 0, "efficiency_of_an_ideal_solar_cell_0.5_μm_thick_by_direct_absorption_percent": 4.5}, "structure": {"cell": {"a": 7.108, "b": 7.745, "c": 14.863, "alpha": 89.04, "beta": 89.86, "gamma": 76.87}, "sites": [["Ba", "2i", 0.2364, 0.053, 0.689], ["V", "2i", 0.0445, 0.8197, 0.9249], ["V", "2i", 0.083, 0.6637, 0.5214], ["V", "2i", 0.0712, 0.6195, 0.7293], ["V", "2i", 0.1568, 0.3772, 0.9275], ["V", "2i", 0.3426, 0.625, 0.0725], ["V", "2i", 0.4306, 0.3813, 0.269], ["V", "2i", 0.4117, 0.3397, 0.4762], ["V", "2i", 0.4553, 0.1803, 0.0753], ["O", "1a", 0, 0, 0], ["O", "1d", 0.5, 0, 0], ["O", "2i", 0.0249, 0.9098, 0.8264], ["O", "2i", 0.0319, 0.8154, 0.4455], ["O", "2i", 0.0639, 0.7698, 0.6242], ["O", "2i", 0.0959, 0.6111, 0.0335], ["O", "2i", 0.1071, 0.5716, 0.8587], ["O", "2i", 0.1423, 0.4236, 0.4667], ["O", "2i", 0.1325, 0.4251, 0.6878], ["O", "2i", 0.1727, 0.3335, 0.2611], ["O", "2i", 0.1913, 0.2344, 0.0492], ["O", "2i", 0.1931, 0.2236, 0.8555], ["O", "2i", 0.303, 0.7777, 0.1427], ["O", "2i", 0.3086, 0.765, 0.9514], ["O", "2i", 0.321, 0.6861, 0.7428], ["O", "2i", 0.3526, 0.5862, 0.523], ["O", "2i", 0.3907, 0.5706, 0.3123], ["O", "2i", 0.3927, 0.4274, 0.1408], ["O", "2i", 0.4026, 0.3872, 0.9652], ["O", "2i", 0.4324, 0.191, 0.5536], ["O", "2i", 0.4489, 0.2289, 0.3752], ["O", "2i", 0.4837, 0.0892, 0.1734]], "relaxed_in": "r²SCAN", "starting_structure": "a calculated one from the Materials Project"}, "ground_state": {"method": "r²SCAN", "program": "dft", "energy_above_hull_meV_per_atom": 7, "magnetic_order": "none"}, "notes_on_the_results": {"notes": ["Every transition is moved up by 1.02 eV, which makes the least direct gap 2.45 eV, as in HSE06. The band gap in HSE06 is 2.41 eV, and without phonons nothing is absorbed between the two.", "The transition across r²SCAN's least direct gap, at the zone-boundary point k = (0, 0.5, 0), is forbidden or nearly so: its Kane energy 2|p|²/m is under 0.01 eV. The first transition at that point whose mean Kane energy is 1 eV or more lies 1.30 eV higher.", "Direct absorption that is under 1 per μm, but can still matter in a thick piece, begins at the least direct gap of 2.45 eV.", "Some polarisation reaches 1 per μm at 2.94 eV, and at 3.62 eV all of them do, a spread of 0.68 eV. The first polarisation lies at 4° from a and the last at 25° from c, 90° apart.", "Up to 9 eV, the mean ε₂, smoothed, has 5 peaks, of which the lowest in energy and the most prominent are 4.5 at 4.1 eV, 5.1 at 4.6 eV, 5.4 at 5.2 eV and 6.0 at 6.6 eV.", "The mean index rises by 0.1233 from 656 to 486 nm, for an Abbe number of 11.1, which doesn't count, since the crystal absorbs at or near those wavelengths.", "Sunlight (AM1.5G) offers 7.3 mA/cm² above the band gap of 2.41 eV, of which a film 500 nm thick on a mirror, with no reflection at its front, absorbs 2.4. With only the radiative loss of a perfect absorber with that gap, a film's efficiency would be 4.5%."]}, "run_times": {"this_property": ["HSE06 single point with band energies (60 atoms, 12 k-points, bands at 6 k-points): 98 s on 32 vCPUs (AMD EPYC).", "r²SCAN single point with independent-particle optics, 2 runs (60 atoms, 24 k-points): 79 s (1 k-point for the optics, 166 empty bands) and 32 min (263 empty bands) on 16 vCPUs (AMD EPYC).", "Together these used 9.6 vCPU-hours."]}}